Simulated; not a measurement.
{"formula": "CrMnAs", "space_group": "F-43m", "property": "magnetic ground state among collinear orders", "method": {"name": "r²SCAN", "program": "dft", "known_error": "On metals of V to Ni other than oxides and halides in our tests, it told rightly whether a magnet has a net moment or is an antiferromagnet in 82 of 96, made strong magnets' net moments 14% too large on average, and gave moments to 13 of 22 that have no magnetic order. Its competing phases and elements may have used any of our builds. Put on one zero, their energies agreed within 0.13 meV per atom in nine of ten, but about one magnetic run in fifty ended in another state."}, "notes": ["The moments are spins alone, and a site's is that within a sphere whose radius is about 0.4 of its atom's shortest bond.", "The polarisation is averaged over about 0.1 eV.", "Moments that are too large can reverse the polarisation's sign, as they do in iron.", "r²SCAN puts the magnetic metals Cr, Fe and Co too low in energy beside many of their compounds, so one that has been made can seem unstable, most of all where that element is among its competing phases.", "In our tests r²SCAN made most magnetic metals' net moments too large, a few by over half. A weak moment can be several times too large, and even a large one may not be real.", "r²SCAN's large moments on Cr or Mn made several metals' volumes over 5% too large in our tests."], "caution": "Some of these results are doubtful; see the notes after them.", "structure": {"cell": {"a": 5.819}, "sites": [["Cr", "4a", 0, 0, 0], ["Mn", "4c", 0.25, 0.25, 0.25], ["As", "4b", 0.5, 0.5, 0.5]], "relaxed_in": "r²SCAN", "starting_structure": "a calculated one from the Open Quantum Materials Database"}, "values": {"magnetic_order": "ferrimagnetic", "kind_of_order_is_decided_in_this_method": true, "net_moment_μB_per_formula_unit": 0.08, "magnetisation_T": 0.019, "site_moments_μB": {"Cr": 3.25, "Mn": -3.32, "As": -0.04}, "spin_polarisation_at_fermi_level_percent": 77, "list_of_orders": [{"order": "the ground state's order (spins opposed in all of the Cr–Mn pairs at 2.52 Å)", "energy_meV_per_magnetic_atom": -1071}, {"order": "spins opposed in 3/4 of the Cr–Mn pairs at 2.52 Å", "energy_meV_per_magnetic_atom": -785}, {"order": "spins opposed in half of the Cr–Mn pairs at 2.52 Å", "energy_meV_per_magnetic_atom": -626}, {"order": "spins opposed in 1/4 of the Cr–Mn pairs at 2.52 Å", "energy_meV_per_magnetic_atom": -367}, {"order": "parallel spins", "energy_meV_per_magnetic_atom": 0}]}, "measured": ["Measured on CrMnAs (Cu2Sb type, P4/nmm): ordered moment 0.41 μB (for Cr, M(I) site, mainly Cr).", "Measured on CrMnAs (Cu2Sb type, P4/nmm): ordered moment 3.14 μB (for Mn, M(II) site, mainly Mn)."], "ground_state": {"method": "r²SCAN", "program": "dft", "energy_above_hull_meV_per_atom": 143}, "notes_on_the_results": {"notes": ["By their coarse meshes of k-points, the list's energies can be several meV off.", "Another structure of this formula, one from the Materials Project in space group P4/nmm, lies 115 meV per atom below the crystal.", "Spins are opposed in all of the Cr–Mn pairs at 2.52 Å.", "This is the lowest state found from 20 collinear starts. The list's distances and energies, per Cr or Mn atom, are from rougher runs with fewer k-points, on one structure close to the final one. With the two compared states relaxed and with the full k-points, this state lies 419 meV per Cr or Mn atom below the state without moments."]}}